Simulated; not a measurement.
{"formula": "CaSe2", "space_group": "C2/c", "property": "electric field gradients and quadrupole couplings", "method": {"name": "r²SCAN+rVV10", "program": "dft", "known_error": "In our tests on 74 crystals, 83 quadrupole couplings of various elements lay typically 10% from the measured ones, and within 25% four times in five, though small ones can be far off."}, "notes": ["The gradients are for atoms at rest. Vzz is the tensor's principal value of largest size. A coupling is the size of eQVzz/h, for the isotope's tabulated quadrupole moment Q (Stone, IAEA, INDC(NDS)-0833, 2021)."], "caution": "Some of these results are doubtful; see the notes after them.", "structure": {"cell": {"a": 9.398, "b": 4.515, "c": 8.365, "beta": 120.62}, "sites": [["Ca", "4e", 0, 0.1252, 0.25], ["Se", "8f", 0.1555, 0.3816, 0.0343]], "relaxed_in": "r²SCAN+rVV10", "starting_structure": "a calculated one from the Alexandria database"}, "values": {"sites": {"Ca": {"Vzz_1e21_V_per_m2": 0.55, "asymmetry": 0.99, "isotope": "43Ca", "quadrupole_coupling_size_MHz": 0.544, "highest_NQR_line_MHz": 0.104}, "Se": {"Vzz_1e21_V_per_m2": 55.8, "asymmetry": 0.11}}}, "ground_state": {"method": "r²SCAN+rVV10", "program": "dft", "energy_above_hull_meV_per_atom": 97, "magnetic_order": "none"}, "notes_on_the_results": {"notes": ["Where the asymmetry is near 1, Vzz's sign and axis say little.", "The remaining notes are on the crystal's structure and ground state.", "At its size, the gap in r²SCAN+rVV10 is typically 20 to 40% too narrow, by our tests, and can be under half the real one."]}, "run_times": {"this_property": ["r²SCAN+rVV10 single point with electric field gradients (6 atoms, 240 k-points): 14 s on 4 vCPUs (Intel Xeon)."]}}